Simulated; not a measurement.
{"formula": "Ca2YIn3", "space_group": "P4/mmm", "property": "optical response and colour of a metal", "method": {"name": "r²SCAN", "program": "dft", "known_error": "In our tests on 21 metals, its reflectance near 633 nm missed the measured one by 4 percentage points in the median, but by 19 to 28 in copper, TiN and AuAl₂, and in an earlier test by 38 in VN."}, "notes": ["The spectrum is that of independent particles, without local fields or spin–orbit coupling. The free electrons' damping isn't calculated, but taken as 0.1 eV. The transitions between bands are smeared by 0.1 eV, and their lifetimes, which would smooth peaks and dips, are left out.", "A reflectance is a flat surface's at normal incidence, and the colour is that of its mirror reflection in daylight. They and ε are means over polarisations. The film is free-standing and has that mean ε, and the sunlight is AM1.5G. The sphere is far smaller than the wavelength, and a value for a range is a mean over photon energy.", "The lowest plasmon is taken as the first energy at which ε₁ rises through zero with an ε₂ under 2, or under 5 if that zero is sharp. The strongest peak of energy loss can lie far higher. Over 8 eV ε₁ often grazes zero, so the plasmon can be many eV wide, and another zero could have counted. Its energy hasn't been tested against measurement."], "structure": {"cell": {"a": 3.806, "c": 11.444}, "sites": [["Ca", "2g", 0, 0, 0.3315], ["Y", "1a", 0, 0, 0], ["In", "1d", 0.5, 0.5, 0.5], ["In", "2h", 0.5, 0.5, 0.1596]], "relaxed_in": "r²SCAN", "starting_structure": "a calculated one from the Alexandria database"}, "values": {"unscreened_plasma_energy_of_free_electrons_eV": 4.58, "least_unscreened_plasma_energy_over_polarisations_eV": 3.83, "polarisation_of_plasmon_and_onset": "across c", "lowest_plasmon_eV": 11.74, "interband_onset_eV": null, "reflectance_percent": {"450 nm": 63, "550 nm": 63, "633 nm": 58, "650 nm": 58}, "permittivity_at_633_nm": {"ε1": -2.8, "ε2": 23}, "interband_ε2": {"0.5 eV": 57, "0.75 eV": 38, "1 eV": 22, "1.25 eV": 20, "1.5 eV": 20, "2 eV": 23, "3 eV": 8.9, "5 eV": 5.3}, "plasmonic_quality_−ε1/ε2_at_633_nm": 0.12, "colour_CIELAB": {"L*": 83, "a*": -3, "b*": -1, "C*": 3}, "sunlight_absorbed_by_an_opaque_piece_percent": 38, "daylight_through_a_10_nm_film_percent": 20, "width_of_hyperbolic_range_eV": 0.0, "absorption_of_a_small_sphere_in_water_um2_per_um3": {"400 to 700 nm": 17, "700 to 1350 nm": 6.4}, "mean_interband_ε2_from_800_to_2500_nm": 30}, "ground_state": {"method": "r²SCAN", "program": "dft", "energy_above_hull_meV_per_atom": 7, "magnetic_order": "none"}, "notes_on_the_results": {"notes": ["The free electrons' plasma energy is 4.58 eV (4.9 across c and 3.8 along c). The plasmon is given for light polarised across c, where the crystal conducts best. That polarisation's ε₁ first rises through zero at 1.44 eV, but with an ε₂ of 21 that is too damped to count as a plasmon. The lowest zero that is sharp, or has little loss, is the plasmon at 11.74 eV.", "Up to 8 eV, the mean ε₂ of the transitions between bands has local peaks of 60 at 0.6 eV, 5.4 at 5.1 eV and 2.8 at 7.6 eV. For light polarised across c, the ε₂ of the transitions between bands is already over 1 at 0.3 eV, the lowest energy that is looked at, so no onset is given. A clear window, in which it stays under 1 just above the plasmon, is looked for only where the plasmon lies under 5 eV.", "Between 0.5 and 5 eV, a small sphere of it in water absorbs with its most prominent peak at 4.52 eV, where its cross-section for each volume is 104 μm² per μm³ and ε is −2.5 + 4.0i for the polarisation that absorbs most. The sphere's plasmon needs ε₁ near −3.5 and a small ε₂.", "From 1.45 eV to 1.77 eV, ε₁ is negative for one polarisation and positive for another, and that is the widest of several such stretches. But to count as hyperbolic it has to be larger in size than ε₂ in both, and no such range is 0.05 eV wide. Within that stretch it comes nearest at 1.60 eV, where ε is 1.9 + 22i across c and −3.0 + 19i along c."]}, "run_times": {"this_property": ["r²SCAN single point with independent-particle optics (6 atoms, 384 k-points, 61 empty bands, k·p interpolation between the k-points): 10 min on 4 vCPUs (AMD EPYC)."]}}